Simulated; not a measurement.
{"formula": "C18H4CuF10N2O4", "space_group": "P-1", "property": "relaxed structure and formation energy", "method": {"name": "r²SCAN+rVV10", "program": "dft", "known_error": "On molecular and organic crystals with hydrogen in our tests, none with a Hubbard U, it put 14 formation energies 0.1 eV per atom below their measured enthalpies, and made volumes 5% too small, on average. Its competing phases and elements may have used any of our builds. Put on one zero, their energies agreed within 0.13 meV per atom in nine of ten, but about one magnetic run in fifty ended in another state."}, "notes": ["The hull is built from a list of measured and predicted phases of these elements, in the same method. Most of those were relaxed by a learned potential and then loosely by DFT, which in a few left the potential's cell as it was.", "In our tests the cohesive energies of 22 transition metals missed by 0.4 eV per atom on average, and a compound carries its elements' errors in proportion.", "An organic compound can lie far above the hull and still keep, since its bonds change only over high barriers.", "The groups are judged by their atoms' distances, and leave out bonds to metals.", "A label such as C1 counts that element's sites, in the structure's order.", "The formation energy is relative to fcc Cu, graphite, O₂ molecules, N₂ molecules, H₂ molecules and F₂ molecules.", "Our list of phases has no other structure of this formula, so none was compared.", "r²SCAN binds monovalent Cu in oxides too weakly against divalent Cu and the metal, by about 0.1 eV for each Cu atom in our test against measurement. So it makes Cu₂O unstable against CuO and Cu, though the real one is stable.", "Without a U, the gap in r²SCAN+rVV10 of a compound with moments on an open d shell can be several times too narrow.", "r²SCAN+rVV10 can choose the wrong magnetic order, or give one to a crystal that really has none."], "values": {"formation_energy_eV_per_atom": -0.646, "energy_above_hull_meV_per_atom": 325, "cohesive_energy_eV_per_atom": 5.31, "band_gap_eV": 1.77, "gap_is_direct": false, "least_direct_gap_eV": 1.81, "density_g_per_cm3": 2.14, "volume_Å3_per_atom": 11.26, "magnetic_order": "antiferromagnetic", "kind_of_order_is_decided_in_this_method": true, "net_moment_μB_per_formula_unit": 0.0, "covalent_groups_of_non_metals_per_formula_unit": {"C4H4N2": 1, "C7F5O2": 2}, "dimensions_of_bonding": 2, "is_polar": false, "nearest_neighbours_Å": {"C–H": 1.08, "C–O": 1.23, "C–F": 1.32, "C–N": 1.33, "C–C": 1.38, "Cu–O": 1.96}, "neighbours": {"Cu": "3 O (2 at 1.96 and 1 at 2.20 Å) and 2 N at 1.98 and 2.02 Å [CuO₃N₂ square pyramid]", "C1, C2, C6 and C14": "1 H at 1.08 Å, 1 N at 1.33 to 1.34 Å and 1 C at 1.38 to 1.39 Å (N–C–C 120 to 121°)", "C3 and C4": "2 O at 1.23 to 1.28 Å (125 to 126° apart) and 1 C at 1.50 to 1.51 Å", "C5, C8, C9, C10, C11, C13, C15, C16, C17 and C18": "1 F at 1.32 to 1.34 Å and 2 C at 1.38 to 1.40 Å", "C7 and C12": "3 C at 1.39 to 1.51 Å", "O1": "1 C at 1.23 Å", "O2 and O4": "1 C at 1.28 Å and 1 Cu at 1.96 Å (C–O–Cu 117 to 123°)", "O3": "1 C at 1.24 Å and 1 Cu at 2.20 Å (C–O–Cu 129°)", "N1 and N2": "2 C at 1.33 to 1.34 Å (118 to 119° apart) and 1 Cu at 1.98 to 2.02 Å", "H1, H2, H3 and H4": "1 C at 1.08 Å", "F1, F2, F3, F4, F5, F6, F7, F8, F9 and F10": "1 C at 1.32 to 1.34 Å"}, "lowest_mixture_of_other_formulas": [{"formula": "C", "share_of_atoms": 0.374}, {"formula": "CF4", "space_group": "C2/c", "share_of_atoms": 0.183, "formation_energy_eV_per_atom": -2.036, "structure_is_from": "the Materials Project"}, {"formula": "NH4(HF)3F", "space_group": "R3c", "share_of_atoms": 0.176, "formation_energy_eV_per_atom": -1.365, "structure_is_from": "the Materials Project"}, {"formula": "CO2", "space_group": "Pa-3", "share_of_atoms": 0.154, "formation_energy_eV_per_atom": -1.384, "structure_is_from": "the Materials Project"}, {"formula": "CuF2", "space_group": "P2_1/c", "share_of_atoms": 0.077, "formation_energy_eV_per_atom": -1.855, "structure_is_from": "the Materials Project"}, {"formula": "N2", "space_group": "P4_2/mnm", "share_of_atoms": 0.037, "formation_energy_eV_per_atom": -0.047, "structure_is_from": "the Materials Project"}], "energy_above_that_mixture_meV_per_atom": 325}, "structure": {"cell": {"a": 4.65, "b": 12.646, "c": 14.962, "alpha": 91.53, "beta": 93.1, "gamma": 89.68}, "sites": [["Cu", "2i", 0.2388, 0.2509, 0.019], ["C", "2i", 0.1086, 0.5798, 0.0515], ["C", "2i", 0.2046, 0.4772, 0.0634], ["C", "2i", 0.2009, 0.7509, 0.8548], ["C", "2i", 0.2346, 0.2406, 0.8329], ["C", "2i", 0.2191, 0.8699, 0.7205], ["C", "2i", 0.2937, 0.0223, 0.0567], ["C", "2i", 0.3063, 0.7783, 0.7651], ["C", "2i", 0.3324, 0.3681, 0.7114], ["C", "2i", 0.3308, 0.7799, 0.3739], ["C", "2i", 0.3702, 0.2574, 0.355], ["C", "2i", 0.3333, 0.8985, 0.6408], ["C", "2i", 0.3609, 0.2676, 0.7457], ["C", "2i", 0.3632, 0.6787, 0.4072], ["C", "2i", 0.4018, 0.9206, 0.0468], ["C", "2i", 0.456, 0.1645, 0.3959], ["C", "2i", 0.4651, 0.3958, 0.6347], ["C", "2i", 0.4732, 0.8062, 0.2987], ["C", "2i", 0.488, 0.2848, 0.2759], ["O", "2i", 0.0186, 0.1856, 0.8344], ["O", "2i", 0.0502, 0.2155, 0.1283], ["O", "2i", 0.3613, 0.6996, 0.9071], ["O", "2i", 0.3802, 0.28, 0.9009], ["N", "2i", 0.0937, 0.3982, 0.0119], ["N", "2i", 0.3907, 0.1015, 0.0095], ["H", "2i", 0.1302, 0.0403, 0.1036], ["H", "2i", 0.2003, 0.6447, 0.0918], ["H", "2i", 0.3171, 0.8572, 0.0844], ["H", "2i", 0.3715, 0.4575, 0.1133], ["F", "2i", 0.0275, 0.9366, 0.7543], ["F", "2i", 0.172, 0.4409, 0.753], ["F", "2i", 0.1651, 0.85, 0.4148], ["F", "2i", 0.1746, 0.3193, 0.392], ["F", "2i", 0.2311, 0.6536, 0.4803], ["F", "2i", 0.2456, 0.9859, 0.6005], ["F", "2i", 0.3352, 0.1363, 0.4698], ["F", "2i", 0.4297, 0.4915, 0.6011], ["F", "2i", 0.397, 0.3757, 0.2411], ["F", "2i", 0.4429, 0.9035, 0.2672]], "relaxed_in": "r²SCAN+rVV10", "before_relaxation": {"source": "a measured one from the Crystallography Open Database", "space_group": "P-1", "cell": {"a": 4.805, "b": 13.072, "c": 15.357, "alpha": 89.78, "beta": 89.66, "gamma": 86.67}, "sites": [["Cu", "2i", 0.2388, 0.2506, 0.0191], ["C", "2i", 0.1123, 0.5749, 0.0441], ["C", "2i", 0.1991, 0.4728, 0.0568], ["C", "2i", 0.2091, 0.7564, 0.8602], ["C", "2i", 0.2524, 0.2459, 0.8411], ["C", "2i", 0.2539, 0.8721, 0.7282], ["C", "2i", 0.2906, 0.0237, 0.0546], ["C", "2i", 0.3233, 0.781, 0.7715], ["C", "2i", 0.3292, 0.3646, 0.7153], ["C", "2i", 0.3359, 0.7788, 0.3696], ["C", "2i", 0.3631, 0.2604, 0.3489], ["C", "2i", 0.3687, 0.8974, 0.6489], ["C", "2i", 0.374, 0.2694, 0.753], ["C", "2i", 0.3853, 0.6836, 0.4048], ["C", "2i", 0.3951, 0.9237, 0.0448], ["C", "2i", 0.4385, 0.1695, 0.3888], ["C", "2i", 0.4469, 0.3885, 0.6363], ["C", "2i", 0.4585, 0.8019, 0.2916], ["C", "2i", 0.4825, 0.2841, 0.2703], ["O", "2i", 0.0412, 0.2011, 0.8475], ["O", "2i", 0.048, 0.2187, 0.1277], ["O", "2i", 0.364, 0.7143, 0.9147], ["O", "2i", 0.3923, 0.2786, 0.9044], ["N", "2i", 0.0863, 0.3983, 0.0129], ["N", "2i", 0.3932, 0.1005, 0.0099], ["H", "2i", 0.1446, 0.0377, 0.0936], ["H", "2i", 0.1945, 0.6253, 0.0759], ["H", "2i", 0.3168, 0.872, 0.0768], ["H", "2i", 0.339, 0.4562, 0.0968], ["F", "2i", 0.0716, 0.9416, 0.7638], ["F", "2i", 0.1656, 0.4362, 0.7563], ["F", "2i", 0.1702, 0.8494, 0.4105], ["F", "2i", 0.1752, 0.3259, 0.3861], ["F", "2i", 0.2649, 0.662, 0.4812], ["F", "2i", 0.2947, 0.9858, 0.6101], ["F", "2i", 0.322, 0.146, 0.4647], ["F", "2i", 0.3975, 0.4817, 0.6014], ["F", "2i", 0.4064, 0.3753, 0.2348], ["F", "2i", 0.4108, 0.8952, 0.2569]]}}, "measured": ["Measured at an unlisted temperature: a = 4.805 Å, b = 13.072 Å, c = 15.357 Å, α = 89.78°, β = 89.66° and γ = 86.67° (Han and Kong, Acta Crystallographica C, 2014; COD 2019692). The relaxed volume is 8.8% smaller. In the measured cell, the relaxed fractional coordinates put the farthest atom 0.35 Å from its measured place. One C atom's 2 nearest C in the measured crystal lie at a mean of 1.36 Å, and in the relaxed one the same atoms lie at a mean of 1.39 Å. Either the calculation or the measurement may be at fault, since published coordinates are often much less sure than the cell."], "notes_on_the_results": {"notes": ["DFT reaches this structure both by itself and after a learned potential has taken the relaxation's first steps. No distortion of lower symmetry was looked for, except any that an order of spins or orbitals brings, so the crystal may be unstable against one.", "Its volume ends 9% smaller than in the measured structure from which it began. The calculation leaves out thermal and zero-point expansion.", "The strongest bonds, judged by their lengths, form layers, and the shortest contact between those is F–F at 2.77 Å.", "The band gap is indirect, from the zone-boundary point k = (0, 0.5, −0.5) to the zone-boundary point k = (0.5, 0, 0). The least direct gap lies at the zone-boundary point k = (0.5, 0.5, 0). Here k is in the reciprocal axes of the conventional cell."]}, "run_times": {"relaxation_and_ground_state": ["The learned potential PET-MAD, first guess at the structure, which DFT may not use (78 atoms): 45 s on 4 vCPUs (AMD EPYC).", "r²SCAN+rVV10 single point, 32 runs: from 7 s (78 atoms, 8 k-points, light settings) to 76 s (156 atoms, 10 k-points, spin-polarised, light settings) on 16 vCPUs (AMD EPYC), summing to 14 min.", "r²SCAN+rVV10 relaxation, 8 runs (78 atoms, spin-polarised): from 27 s (12 k-points, 2 steps) to 2.1 min (12 k-points, 13 steps) on 16 vCPUs (AMD EPYC), summing to 10 min.", "r²SCAN+rVV10 single point with band energies, 2 runs (78 atoms, 48 k-points, bands at 52 k-points, spin-polarised): 3.0 to 3.1 min each on 16 vCPUs (AMD EPYC).", "Together these used 7.9 vCPU-hours."]}}